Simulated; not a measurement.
{"film": "amorphous Ga–Zn oxide (Ga:Zn = 5:1)", "defect": "one added Cl", "series": "Added Cl atoms in amorphous Ga–Zn oxide (Ga:Zn = 5:1), from site to site", "method": "Plane-wave PAW DFT in our DFT code, at the one k-point (¼, ¼, ¼) and at the film's own fixed lattice. r²SCAN found the structures, with the middle of a smooth cutoff at 330 eV in the searches and then at 540 eV. HSE06, DD-PBE0 and HISS are single points at those structures, at 510 eV. DD-PBE0 has 1/ε∞ = 0.309 of exact exchange, by the film's calculated ε∞, and HISS is a double range-separated hybrid. An even number of electrons was relaxed without spin, and then tested for a lower magnetic state in r²SCAN, but not in the hybrids. \"HSE06, relaxed\" is no single point, but has each structure converged again in HSE06. At each charge DFT relaxed starting structures about the site. Where a first round of those gave a form of the wanted sort, with an even number of electrons, a learned potential proposed more. The lowest form of that sort was taken, which needn't be the lowest in the cell. Where hops were searched, it then settled, step by step, into any lower minimum that it reaches with its charge kept, either over less than 0.2 eV or, if that minimum is no hop away, by a way no higher than its lowest hop. The film wasn't annealed about it. Only the ion Cl⁻ was searched, between the film's atoms or in the place of an O that it pushes out. The first starts lay within about 3.5 Å of the chosen O, and were followed wherever they relaxed to. A formation energy has the Fermi level at the same method's conduction edge, counts Cl from ½Cl₂ at rest, and has Kumagai and Oba's correction for a charge's images. The edges are from a 2×2×2 mesh through Γ. Electrons that spread over more than a quarter of the atoms are the band's, and give no value. Atoms' charges and spins, lengths and harmonic wavenumbers are r²SCAN's, the last with all but the defect's own atoms held. A free energy adds the ideal gases, those atoms' modes and an O₂'s spin states, less the chosen O's three modes for each O of the film that those atoms include or replace, and no other change in the film's vibrations or edges. To see whether the glass itself had relaxed, each of r²SCAN's forms was undone and relaxed, which can miss a gain. A form one hop away wasn't, and may include one. It's the end of a hop that was recorded, and others may end lower. In, Ga and Zn count as bonded to O, F or N within 2.65, 2.35 and 2.5 Å, and to Cl within 0.35 more. Two anions are bonded within 2.1 Å, or 2.3 with Cl. A metal's count of O leaves out an added O₂. Its bond to O is broken or made if it passes that length by 0.15 Å on both sides. Coordinates are in Å from the middle of the defect's anions, or from the O that has most of a lone hole, as are a form's distances to the chosen site and to other forms. The film's change leaves out any atom that is added or taken out, with its bonds.", "film's_making": "The film is modelled by 8 cubic, periodic and stoichiometric cells of 174 atoms, with no surface and no hydrogen of their own. A learned potential cooled each from a melt, at 10 K/ps from 1,900 to 700 K, at no pressure. r²SCAN relaxed the cells to zero pressure, though a cube keeps a shear stress of about 1 GPa, and aged them: it put a vacancy (neutral, and +2) or a proton at each O, or a hydride beside each metal atom, relaxed, undid that and relaxed again, and kept any form that was over 0.04 eV lower with no O–O or metal–metal bond. A wider search can still find lower ones. A sputtered or ALD film isn't made so, and its structure may differ.", "known_errors": "At 30 sites of ten such defects in three compositions, r²SCAN's search was repeated with up to twice the starts and other random shakes. Of their 55 forms, 51 kept their energy within 0.05 eV. The other four differed by 0.3 to 0.5 eV (20 to 35% of r²SCAN's mean gap), two each way, so a search can miss a lower form. In cells four times as large, relaxed again in r²SCAN at the lower cutoff and with no new search, 55 formation energies moved by 0.13 eV, and 39 levels by 0.12 (root mean squares; both about 9% of that gap). Those of charged added O, of two holes and of two trapped electrons moved by up to 0.5. At the same structures, 16 r²SCAN levels differed in VASP by 0.04 eV, and 47 formation energies by 0.08 (root mean squares; 3 and 6% of that gap).", "lab_check": "No energy or level of this defect in an amorphous film was compared with a measurement, so those and their trends with composition are unchecked. In crystals, the enthalpies of making ZnCl₂, GaCl₃ and InCl₃ from their metals' oxides and Cl₂, with O₂ given off, were compared with measured ones, at 298 K and with r²SCAN's harmonic modes. HSE06's were 0.06 eV off for each Cl (a root mean square; 25% of these small enthalpies), within our bar of 0.2 eV, r²SCAN's 28%, DD-PBE0's 24% and HISS's 9%. HSE06's changes between metals were off by 12% of the measured changes, within our bar of 50%. None has dispersion, which would lower these open crystals, so errors may cancel there. HSE06's gap of amorphous InGaZnO₄ is 21% under measured ones, and DD-PBE0's and HISS's are 8 to 9% over.", "cell": {"atoms": "Ga60 Zn12 O102", "side_Å": 12.77, "film's_density_g/cm³": 5.2}, "site": "cell 1, site 151, an O that was chosen at random, apart from its cell's others", "cell's_gap_eV": {"r²SCAN": 2.16, "HSE06": 3.38, "DD-PBE0": 4.69, "HISS": 4.34, "HSE06, relaxed": 3.43}, "calculated_static_permittivity_in_the_correction": 11.0, "charges": [{"charge": "−1", "starting_structures": "45", "it_is": "a chloride ion", "its_anions": [{"atom": "Cl", "its_metals_(and_how_many_O_each_has)": "Ga at 2.28 Å (4 O), Ga at 2.60 Å (4 O)", "Bader_charge_e": -0.65}], "from_the_chosen_site_Å": 4.65, "film's_change": {"furthest_move": "O by 2.57 Å", "move_over_0.5_Å": "2 O and 1 Ga", "bonds_broken": "3 Ga–O", "bonds_made": "2 Ga–O and 1 Zn–O"}, "atoms_within_3.5_Å_xyz": "Cl 0.00 0.00 0.00; Ga -1.27 1.83 0.47; Ga -0.01 -0.61 -2.53; O -0.82 -2.06 -1.77; O 2.39 1.81 -0.41; O -0.84 -0.40 2.94; Ga 0.50 0.87 2.92; O 0.87 0.99 -2.82; O -0.40 2.29 2.10; O 2.19 0.48 2.32; O -2.01 2.25 -1.18; O -2.77 1.00 1.36; O -2.75 -1.70 0.50; Ga -1.64 -2.87 -0.40; Ga -2.47 -0.78 2.10; Ga 2.52 0.97 -2.07; O -0.17 3.47 -0.12", "its_own_atoms'_wavenumbers_cm⁻¹": [270, 186, 169], "formation_energy_eV": {"r²SCAN": -1.08, "HSE06": -1.0, "DD-PBE0": -1.67, "HISS": -1.66, "HSE06, relaxed": -1.02}, "of_which_the_images'_correction_in_r²SCAN_eV": 0.13, "to_add_for_a_free_energy_eV": {"against": "1 bar of Cl₂", "100 °C": 0.35}}], "note_on_the_runs": "A run of rough relaxations has up to four, with the time of all and the steps of the longest.", "run_times": ["rough r²SCAN relaxations of a search, in our DFT code, 14 runs (174 to 175 atoms): 63 to 1,129 s each on 4 vCPUs (AMD EPYC, Intel Xeon).", "relaxations with a learned potential, and not DFT (175 atoms): 12 s on one shared H100.", "r²SCAN relaxation and single point, in our DFT code, 2 runs (174 to 175 atoms): 212 to 324 s each on 8 vCPUs (AMD EPYC, Intel Xeon).", "single points in HSE06, DD-PBE0, HISS, with the search for lower states, in our DFT code, 2 runs (174 to 175 atoms): 40 to 42 s each on one H100.", "HSE06 relaxation and single point, in our DFT code, 2 runs (174 to 175 atoms): 21 to 22 s each on one H100.", "r²SCAN force constants by finite differences, in our DFT code, 2 runs (174 to 175 atoms): 147 to 227 s each on 8 vCPUs (AMD EPYC).", "the molecule Cl₂ in each method, with its modes, in our DFT code (2 atoms): 144 s on 8 vCPUs (AMD EPYC).", "single points in r²SCAN, HSE06, DD-PBE0, HISS, with the search for lower states, in our DFT code (174 atoms): 123 s on one H100.", "single points in HSE06, with the search for lower states, in our DFT code (174 atoms): 44 s on one H100."]}